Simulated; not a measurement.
{"formula": "Cs3RbMg2Br8", "space_group": "P-3m1", "property": "band gap", "method": {"name": "HSE06, without phonons or spin–orbit coupling, but for the values that name the coupling", "program": "dft"}, "notes": ["The change that spin–orbit coupling makes to the gap is from HSE06 made self-consistent with it."], "structure": {"cell": {"a": 7.968, "c": 10.24}, "sites": [["Cs", "1a", 0, 0, 0], ["Cs", "2d", "1/3", "2/3", 0.3864], ["Rb", "1b", 0, 0, 0.5], ["Mg", "2d", "1/3", "2/3", 0.8149], ["Br", "2d", "1/3", "2/3", 0.0521], ["Br", "6i", 0.1713, 0.8287, 0.7083]], "relaxed_in": "r²SCAN+rVV10", "starting_structure": "a calculated one from the Alexandria database"}, "values": {"band_gap_eV": 5.36, "gap_type": "direct", "valence_top_at": "Γ", "conduction_bottom_at": "Γ", "least_direct_gap_eV": 5.36, "band_gap_with_spin_orbit_eV": 5.19, "least_direct_gap_with_spin_orbit_eV": 5.19}, "ground_state": {"method": "r²SCAN+rVV10", "program": "dft", "energy_above_hull_meV_per_atom": 80, "band_gap_eV": 4.77, "magnetic_order": "none"}, "notes_on_the_results": {"on_the_method": {"known_error": "In our tests on ten ionic halides to which it gave 4 to 6 eV, HSE06 was 1.1 to 2.6 eV narrower than the measured band gap."}}, "run_times": {"this_property": ["HSE06 single point with band energies, 2 runs (14 atoms): 20 s (9 k-points, bands at 4 k-points) and 38 s (18 k-points, bands at 2 k-points) on 16 vCPUs (Intel Xeon).", "r²SCAN+SOC single point with band energies (14 atoms, 18 k-points, with a search for the band edges over many further k-points): 18 s on 16 vCPUs (Intel Xeon).", "HSE06+SOC single point (14 atoms, 9 k-points): 40 s on 16 vCPUs (Intel Xeon).", "r²SCAN single point, 2 runs (14 atoms): 11 s (18 k-points) and 19 s (100 k-points) on 4 vCPUs (Intel Xeon).", "r²SCAN single point with band energies (14 atoms, 18 k-points, bands at 29 k-points): 7 s on 16 vCPUs (Intel Xeon).", "r²SCAN single point with band energies (14 atoms, 18 k-points, bands at 3 k-points): 12 s on 4 vCPUs (Intel Xeon).", "Together these used 36 vCPU-minutes."]}}